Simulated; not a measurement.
{"series": "A molecule breaks one of a surface atom's bonds (the proton's relay: none; the surface: Si(100)-(2×1), with one Cl on each dimer atom; the site: 1; the bond: to *Si (a back bond); the atom's end groups: Cl; the atom's bonds to the solid: 3; the atom's replaced neighbours: 1 Ge)", "what_changes": "the etchant", "about": "These values are gathered from the members' own records, and the series may have further members that aren't given here. A pair of members is compared in the methods that have both. The methods disagree on it if two put it in opposite orders, each by more than any stated margin, and it's otherwise too close to tell if one is within that margin. Signs are counted likewise. A percentage is null where the mean size is within the margin. Agreement between methods doesn't show that they're right.", "quantities": [{"quantity": "the adsorption energy, in eV", "methods_and_checks": [{"for": ["Cl₂"], "about": "Plane-wave PAW DFT on slabs in VASP 6.6.1, with no zero-point terms. A learned potential proposed the structures, r²SCAN+rVV10 converged them, and any other method is a single point on those. Where 17 saddles from the same search were set against experiments, mostly for small molecules on silicon and metals, r²SCAN+rVV10's energy from the gas was off by 0.38 eV on average (70% of their mean size), and too low in 16. Against seven measured activation energies of eliminations from silanes, halodisilanes and germanes in the gas, r²SCAN+rVV10 with zero-point terms was off by 0.18 eV on average (8%), and missed our mark on the changes between like reactions (0.28 eV off, or about 100% of their mean size). On those molecules ωB97M-V (7%) and CCSD(T) (5%) met our marks. The highest step of one atom's removal didn't predict the measured activation energies of eight whole etches of Si and SiO₂, and missed our mark. Three of those, all by halogens or their atoms, had a stage for which no path to a stable product was found, and the other five were off by 0.8 eV on average (about 80%). These checks, and any counts of repeated searches, are from calculations in our DFT code, another code. The quickest 26 of 28 steps that were searched afresh in both codes had the same sort of outcome, though in one a search found only a part of the path. Their r²SCAN+rVV10 barriers and other energies differed by a mean 0.018 eV (under 2%), and by at most 0.05 eV but for two reaction energies (0.13 and 0.28 eV), whose searches probably found different products. The other 2 weren't compared. RPBE has no dispersion term, so can put a state that dispersion binds, as it does a large adsorbed molecule, far too high. The methods' agreement is therefore also counted without it."}, {"for": ["HCl"], "about": "Plane-wave PAW DFT on slabs in VASP 6.6.1, with no zero-point terms. A learned potential proposed the structures, r²SCAN+rVV10 converged them, and any other method is a single point on those. Where 17 saddles from the same search were set against experiments, mostly for small molecules on silicon and metals, r²SCAN+rVV10's energy from the gas was off by 0.38 eV on average (70% of their mean size), and too low in 16. Against seven measured activation energies of eliminations from silanes, halodisilanes and germanes in the gas, r²SCAN+rVV10 with zero-point terms was off by 0.18 eV on average (8%), and missed our mark on the changes between like reactions (0.28 eV off, or about 100% of their mean size). On those molecules ωB97M-V (7%) and CCSD(T) (5%) met our marks. The highest step of one atom's removal didn't predict the measured activation energies of eight whole etches of Si and SiO₂, and missed our mark. Three of those, all by halogens or their atoms, had a stage for which no path to a stable product was found, and the other five were off by 0.8 eV on average (about 80%). These checks, and any counts of repeated searches, are from calculations in our DFT code, another code. The quickest 26 of 28 steps that were searched afresh in both codes had the same sort of outcome, though in one a search found only a part of the path. Their r²SCAN+rVV10 barriers and other energies differed by a mean 0.018 eV (under 2%), and by at most 0.05 eV but for two reaction energies (0.13 and 0.28 eV), whose searches probably found different products. The other 2 weren't compared. RPBE has no dispersion term, so can put a state that dispersion binds, as it does a large adsorbed molecule, far too high. The methods' agreement is therefore also counted without it. A value “on a cluster” is a hybrid's on the slab, corrected to the named method on a cluster that is cut from it, and so isn't independent of that hybrid's."}], "members": [{"member": "Cl₂", "note": "Its own record lists a doubt. A search for the etchant's first reaction there has a record of its own.", "r²SCAN+rVV10": -0.18, "HSE06-D3(BJ)": -0.19, "rev-vdW-DF2": -0.17, "RPBE": 0.1}, {"member": "HCl", "note": "Its own record lists a doubt.", "r²SCAN+rVV10": -0.17, "HSE06-D3(BJ)": -0.17, "rev-vdW-DF2": -0.14, "RPBE": 0.07, "ωB97M-V on a cluster": -0.15}], "agreement": {"margin": 0.03, "all methods but RPBE and ωB97M-V on a cluster": {"on_each_member's_sign": {"agree": 2, "disagree": 0}, "on_each_pair's_order": {"agree": 0, "disagree": 0, "too_close_to_tell": 1}}, "all methods": {"on_each_member's_sign": {"agree": 0, "disagree": 2}, "on_each_pair's_order": {"agree": 0, "disagree": 0, "too_close_to_tell": 1}}, "HSE06-D3(BJ) against r²SCAN+rVV10": {"on_each_member's_sign": {"agree": 2, "disagree": 0}, "on_each_pair's_order": {"agree": 0, "disagree": 0, "too_close_to_tell": 1}, "mean_difference": -0.005, "mean_absolute_difference_as_percent_of_the_mean_size": 2.9, "mean_absolute_difference_in_changes_between_members_as_percent_of_their_mean_size": null}, "rev-vdW-DF2 against r²SCAN+rVV10": {"on_each_member's_sign": {"agree": 2, "disagree": 0}, "on_each_pair's_order": {"agree": 0, "disagree": 0, "too_close_to_tell": 1}, "mean_difference": 0.02, "mean_absolute_difference_as_percent_of_the_mean_size": 11.4, "mean_absolute_difference_in_changes_between_members_as_percent_of_their_mean_size": null}, "RPBE against r²SCAN+rVV10": {"on_each_member's_sign": {"agree": 0, "disagree": 2}, "on_each_pair's_order": {"agree": 0, "disagree": 0, "too_close_to_tell": 1}, "mean_difference": 0.26, "mean_absolute_difference_as_percent_of_the_mean_size": 148.6, "mean_absolute_difference_in_changes_between_members_as_percent_of_their_mean_size": null}}}, {"quantity": "the reaction energy, in eV", "methods_and_checks": [{"for": ["Cl₂"], "about": "Plane-wave PAW DFT on slabs in VASP 6.6.1, with no zero-point terms. A learned potential proposed the structures, r²SCAN+rVV10 converged them, and any other method is a single point on those. Where 17 saddles from the same search were set against experiments, mostly for small molecules on silicon and metals, r²SCAN+rVV10's energy from the gas was off by 0.38 eV on average (70% of their mean size), and too low in 16. Against seven measured activation energies of eliminations from silanes, halodisilanes and germanes in the gas, r²SCAN+rVV10 with zero-point terms was off by 0.18 eV on average (8%), and missed our mark on the changes between like reactions (0.28 eV off, or about 100% of their mean size). On those molecules ωB97M-V (7%) and CCSD(T) (5%) met our marks. The highest step of one atom's removal didn't predict the measured activation energies of eight whole etches of Si and SiO₂, and missed our mark. Three of those, all by halogens or their atoms, had a stage for which no path to a stable product was found, and the other five were off by 0.8 eV on average (about 80%). These checks, and any counts of repeated searches, are from calculations in our DFT code, another code. The quickest 26 of 28 steps that were searched afresh in both codes had the same sort of outcome, though in one a search found only a part of the path. Their r²SCAN+rVV10 barriers and other energies differed by a mean 0.018 eV (under 2%), and by at most 0.05 eV but for two reaction energies (0.13 and 0.28 eV), whose searches probably found different products. The other 2 weren't compared. RPBE has no dispersion term, so can put a state that dispersion binds, as it does a large adsorbed molecule, far too high. The methods' agreement is therefore also counted without it."}, {"for": ["HCl"], "about": "Plane-wave PAW DFT on slabs in VASP 6.6.1, with no zero-point terms. A learned potential proposed the structures, r²SCAN+rVV10 converged them, and any other method is a single point on those. Where 17 saddles from the same search were set against experiments, mostly for small molecules on silicon and metals, r²SCAN+rVV10's energy from the gas was off by 0.38 eV on average (70% of their mean size), and too low in 16. Against seven measured activation energies of eliminations from silanes, halodisilanes and germanes in the gas, r²SCAN+rVV10 with zero-point terms was off by 0.18 eV on average (8%), and missed our mark on the changes between like reactions (0.28 eV off, or about 100% of their mean size). On those molecules ωB97M-V (7%) and CCSD(T) (5%) met our marks. The highest step of one atom's removal didn't predict the measured activation energies of eight whole etches of Si and SiO₂, and missed our mark. Three of those, all by halogens or their atoms, had a stage for which no path to a stable product was found, and the other five were off by 0.8 eV on average (about 80%). These checks, and any counts of repeated searches, are from calculations in our DFT code, another code. The quickest 26 of 28 steps that were searched afresh in both codes had the same sort of outcome, though in one a search found only a part of the path. Their r²SCAN+rVV10 barriers and other energies differed by a mean 0.018 eV (under 2%), and by at most 0.05 eV but for two reaction energies (0.13 and 0.28 eV), whose searches probably found different products. The other 2 weren't compared. RPBE has no dispersion term, so can put a state that dispersion binds, as it does a large adsorbed molecule, far too high. The methods' agreement is therefore also counted without it. A value “on a cluster” is a hybrid's on the slab, corrected to the named method on a cluster that is cut from it, and so isn't independent of that hybrid's."}], "members": [{"member": "Cl₂", "note": "Its own record lists a doubt. A search for the etchant's first reaction there has a record of its own.", "r²SCAN+rVV10": -1.65, "HSE06-D3(BJ)": -1.52, "rev-vdW-DF2": -1.59, "RPBE": -0.17}, {"member": "HCl", "note": "Its own record lists a doubt.", "r²SCAN+rVV10": 0.09, "HSE06-D3(BJ)": 0.17, "rev-vdW-DF2": 0.08, "RPBE": 0.9, "ωB97M-V on a cluster": 0.06}], "agreement": {"margin": 0.03, "all methods but RPBE and ωB97M-V on a cluster": {"on_each_member's_sign": {"agree": 2, "disagree": 0}, "on_each_pair's_order": {"agree": 1, "disagree": 0}}, "all methods": {"on_each_member's_sign": {"agree": 2, "disagree": 0}, "on_each_pair's_order": {"agree": 1, "disagree": 0}}, "HSE06-D3(BJ) against r²SCAN+rVV10": {"on_each_member's_sign": {"agree": 2, "disagree": 0}, "on_each_pair's_order": {"agree": 1, "disagree": 0}, "mean_difference": 0.105, "mean_absolute_difference_as_percent_of_the_mean_size": 12.1, "mean_absolute_difference_in_changes_between_members_as_percent_of_their_mean_size": 2.9}, "rev-vdW-DF2 against r²SCAN+rVV10": {"on_each_member's_sign": {"agree": 2, "disagree": 0}, "on_each_pair's_order": {"agree": 1, "disagree": 0}, "mean_difference": 0.025, "mean_absolute_difference_as_percent_of_the_mean_size": 4.0, "mean_absolute_difference_in_changes_between_members_as_percent_of_their_mean_size": 4.0}, "RPBE against r²SCAN+rVV10": {"on_each_member's_sign": {"agree": 2, "disagree": 0}, "on_each_pair's_order": {"agree": 1, "disagree": 0}, "mean_difference": 1.15, "mean_absolute_difference_as_percent_of_the_mean_size": 131.6, "mean_absolute_difference_in_changes_between_members_as_percent_of_their_mean_size": 38.5}}}]}